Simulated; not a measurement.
{"formula": "TlAsH2Cl8", "space_group": "P-1", "property": "orbital make-up of the electronic states", "method": {"name": "r²SCAN+rVV10, with Löwdin's projections of the states", "program": "our DFT code", "known_error": "In our tests on 61 crystals, our DFT code and VASP agreed within 0.05 eV on a centre and 1 point on a share nine times in ten, but another choice of orbitals often changes a share by 10 to 60% of itself, and typically moves a centre by 0.1 eV, or by 0.3 for an early metal's d and 0.7 for a metal's p."}, "notes": ["Our DFT code projects the states on free atoms' orbitals, made orthogonal by Löwdin's method, and our own script averages over energy, so counts and shares are approximate.", "A shell's centre is the mean energy of the middle 80% of its filled states, over all its element's atoms, and its marks are the means around their 10% and 90% points. Its count includes its share of the bonds, so a formally empty shell has one too.", "Energies are from the valence-band top, and states are counted down to −12 eV, or −17 for Tl 6s, Tl 6p, As 4s, As 4p and Cl 3p. A shell may have gaps between its marks, so its centre is a mean and needn't be a level. Weight in a distant band can pull a mark far out, and the centre too.", "The shares of the highest filled and the lowest empty state are means over any states that are degenerate with them. Those within 0.3 eV can differ, since a flatter band nearby can outweigh that state.", "The rest of the states lies in shells that aren't named, such as most elements' outer s, or in no orbital, as between the atoms.", "These states are calculated without spin–orbit coupling, which would split Tl 6p.", "The remaining notes are on the crystal's structure and ground state.", "Without spin–orbit coupling, the gap in r²SCAN+rVV10 of a halide of Tl or Pb is typically about 10% too narrow."], "values": {"filled_shells": {"Tl 6s": {"electrons_per_atom": 1.0, "centre_eV": -6.29, "lower_mark_eV": -13.1, "upper_mark_eV": -5.2}, "Tl 6p": {"electrons_per_atom": 1.3, "centre_eV": null, "lower_mark_eV": null, "upper_mark_eV": -2.3}, "As 4s": {"electrons_per_atom": 2.0, "centre_eV": -8.89, "lower_mark_eV": -14.6, "upper_mark_eV": -0.1}, "As 4p": {"electrons_per_atom": 2.2, "centre_eV": null, "lower_mark_eV": null, "upper_mark_eV": -3.5}, "H 1s": {"electrons_per_atom": 0.5, "centre_eV": -5.68, "lower_mark_eV": -6.0, "upper_mark_eV": -5.0}, "Cl 3p": {"electrons_per_atom": 5.3, "centre_eV": -2.05, "lower_mark_eV": -4.9, "upper_mark_eV": -0.9}}, "shares_within_0.3_eV_of_the_valence_band_top_percent": {"Cl 3p": 80, "As 4s": 18, "the rest": 1}, "shares_within_0.3_eV_of_the_conduction_band_bottom_percent": {"Cl 3p": 49, "Tl 6s": 45, "As 4p": 1, "the rest": 5}, "shares_of_the_highest_filled_state_percent": {"Cl 3p": 80, "As 4s": 19}, "shares_of_the_lowest_empty_state_percent": {"Cl 3p": 48, "Tl 6s": 46, "the rest": 6}}, "structure": {"cell": {"a": 6.032, "b": 6.381, "c": 7.366, "alpha": 89.27, "beta": 90.03, "gamma": 87.82}, "sites": [["Tl", "1a", 0, 0, 0], ["As", "1b", 0, 0, 0.5], ["H", "2i", 0.2576, 0.676, 0.2726], ["Cl", "2i", 0.2168, 0.1831, 0.2626], ["Cl", "2i", 0.2486, 0.1424, 0.7346], ["Cl", "2i", 0.2565, 0.6744, 0.4688], ["Cl", "2i", 0.2597, 0.679, 0.0384]], "relaxed_in": "r²SCAN+rVV10", "starting_structure": "a calculated one from the Alexandria database"}, "ground_state": {"method": "r²SCAN+rVV10", "program": "our DFT code", "energy_above_hull_meV_per_atom": 77, "magnetic_order": "none"}, "notes_on_the_results": {"notes": ["Part of Tl 6p lies far down, among the s bands, which pull its lower mark down to −14.9 eV, and can pull its centre too, which comes out at −7.52 eV, so neither is given as a value.", "Part of As 4p lies far down, among the s bands, which pull its lower mark down to −14.3 eV, and can pull its centre too, which comes out at −5.13 eV, so neither is given as a value."]}, "run_times": {"this_property": ["Our DFT code, r²SCAN+rVV10 single point with density of states (12 atoms, 4×4×4 k-mesh, 648-point k-mesh for the density of states): 21 s on 16 vCPUs (AMD EPYC)."]}}